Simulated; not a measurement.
{"formula": "Li4Ca(BO3)2", "space_group": "Pnnm", "property": "lattice thermal conductivity", "of": {"temperature_K": 300}, "method": {"name": "the phonons' Boltzmann equation with three-phonon, four-phonon and isotope scattering, and wave-like tunnelling between branches, on forces from r²SCAN", "program": "The DFT code, phono3py 4.13 and FourPhonon 1.3, with our own scripts for the force constants", "known_error": "In our test of r²SCAN near 300 K on 44 crystals that are bonded in three dimensions, it lay typically 13% above single crystals' measured values and 50% above polycrystals', and one in ten was off by a factor of 2."}, "notes": ["The crystal is taken as perfectly ordered, and any mixing of its elements on one kind of site, as in a solid solution, would usually lower the conductivity, and greatly if their masses differ widely.", "The conductivity is a mean over directions, for the perfect lattice as it is at 0 K, whether or not that survives to this temperature.", "The force constants were fitted to the forces in 54 randomly displaced supercells, with Born charges found by perturbation theory with r²SCAN.", "The strongest bonds set the cubic forces' share, which says little of a loosely held atom.", "The carriers' medians are weighted by the heat that each mode carries, and that of the free path needn't be the product of the other two. These medians follow whichever modes still carry the heat, so more scattering can raise them.", "Branches are counted from the lowest at each wavevector.", "The phonons' mesh has 275 wavevectors, and a listed mode's share of the heat is that of all its equivalent wavevectors together. The modes nearest Γ also stand for the longer waves that the mesh misses, so their shares, and those of the lowest frequencies, depend on the mesh. The four-phonon rates are sampled at random, so the lifetime and share of a mode that is scattered mostly that way can be far off.", "Tunnelling between branches is in the conductivity, and is left out of the shares of the heat and of the medians.", "An element's sites are numbered in the order in which the structure lists them.", "Wavevectors q are in the reciprocal axes of the conventional cell.", "The remaining notes are on the crystal's structure and ground state.", "The gap in r²SCAN is typically 20 to 30% too narrow, by our tests."], "structure": {"cell": {"a": 8.055, "b": 9.211, "c": 3.464}, "sites": [["Li", "4g", 0.169, 0.4523, 0], ["Li", "4g", 0.4854, 0.8019, 0], ["Ca", "2a", 0, 0, 0], ["B", "4g", 0.2274, 0.7098, 0], ["O", "4g", 0.0711, 0.6499, 0], ["O", "4g", 0.2526, 0.8584, 0], ["O", "4g", 0.3647, 0.6188, 0]], "relaxed_in": "r²SCAN", "starting_structure": "a calculated one from the Materials Project"}, "values": {"conductivity_W_per_m_K": 4.4, "conductivity_by_axis_W_per_m_K": {"a": 3.8, "b": 4.1, "c": 5.3}, "isotopically_pure_conductivity_W_per_m_K": 4.5, "conductivity_in_100_nm_grains_W_per_m_K": 3.1, "conductivity_by_axis_within_one_100_nm_grain_W_per_m_K": {"a": 2.8, "b": 2.6, "c": 3.7}, "frequency_below_which_heat_is_carried_in_100_nm_grains_cm-1": {"50%": 90, "90%": 238}, "percent_of_heat_by_the_lowest_three_branches_in_100_nm_grains": 59, "lattice_thermal_diffusivity_mm2_per_s": 1.6, "isochoric_heat_capacity_MJ_per_m3_K": 2.73, "heat_carriers": {"median_free_path_nm": 29, "median_speed_km_per_s": 3.5, "median_lifetime_ps": 7.1, "percent_of_heat_capacity_that_carries_half_the_heat": 0.4}, "frequency_below_which_heat_is_carried_cm-1": {"50%": 63, "90%": 191}, "percent_of_heat_by_frequency_cm-1": {"0 to 50": 31, "50 to 100": 39, "100 to 150": 13, "150 to 200": 8, "200 to 250": 3, "250 to 300": 2, "over 300": 3}, "percent_of_heat_by_branch": {"1": 39, "2": 16, "3": 18, "4": 3, "5": 3, "6": 2, "7 to 78": 19}, "modes_that_carry_the_most_heat": [{"branch": 1, "at": "q = (0, 1/5, 0)", "equivalent_wavevectors": 2, "frequency_cm-1": 25, "speed_km_per_s": 3.5, "lifetime_ps": 120, "percent_of_heat": 7.2}, {"branch": 3, "at": "q = (0, 0, 1/11)", "equivalent_wavevectors": 2, "frequency_cm-1": 60, "speed_km_per_s": 6.7, "lifetime_ps": 20, "percent_of_heat": 5.8}, {"branch": 1, "at": "q = (1/5, 1/5, 0)", "equivalent_wavevectors": 4, "frequency_cm-1": 40, "speed_km_per_s": 3.6, "lifetime_ps": 42, "percent_of_heat": 5.2}, {"branch": 1, "at": "q = (0, 0, 1/11)", "equivalent_wavevectors": 2, "frequency_cm-1": 30, "speed_km_per_s": 3.5, "lifetime_ps": 61, "percent_of_heat": 4.6}, {"branch": 1, "at": "q = (1/5, 0, 0)", "equivalent_wavevectors": 2, "frequency_cm-1": 31, "speed_km_per_s": 3.8, "lifetime_ps": 53, "percent_of_heat": 4.4}, {"branch": 2, "at": "q = (0, 0, 1/11)", "equivalent_wavevectors": 2, "frequency_cm-1": 34, "speed_km_per_s": 4.0, "lifetime_ps": 42, "percent_of_heat": 4.1}, {"branch": 3, "at": "q = (0, 1/5, 1/11)", "equivalent_wavevectors": 4, "frequency_cm-1": 78, "speed_km_per_s": 6.7, "lifetime_ps": 7.7, "percent_of_heat": 3.4}, {"branch": 1, "at": "q = (0, 1/5, 1/11)", "equivalent_wavevectors": 4, "frequency_cm-1": 42, "speed_km_per_s": 3.5, "lifetime_ps": 24, "percent_of_heat": 3.0}], "heat_capacity_weighted_anharmonic_linewidth_percent_of_frequency": 4.0, "cubic_forces_at_classical_thermal_displacements_percent_of_harmonic": 15, "four_phonon_percent_of_heat_carrying_phonons_scattering": 15, "tunnelling_percent_of_conductivity": 13}, "ground_state": {"method": "r²SCAN", "program": "dft", "energy_above_hull_meV_per_atom": 0, "magnetic_order": "none"}, "notes_on_the_results": {"notes": ["The conductivity would be 18% higher without four-phonon scattering, and 1% lower in the relaxation-time approximation.", "Our own correction for the longest sound waves, which phono3py's mesh samples poorly, gives 17% of the conductivity.", "The grains' walls are taken to scatter every phonon. The conductivity in grains includes 0.59 W/(m K) of tunnelling, which was calculated again with the walls' scattering added to the modes' widths. The values by axis within one grain include tunnelling.", "Tunnelling isn't calculated again for the mean values without four-phonon scattering and with one isotope of each element, but is held at 0.59 W/(m K).", "By the fitted force constants, the lowest optical mode at Γ is 94 cm⁻¹, with 45% of its kinetic energy on Ca, 31% on O (16% on O1 and 15% on O2) and 22% on Li (19% on Li1); and the lowest mode of the waves that double the cell, at q = (0, 1/2, 0), is 62 cm⁻¹, moving the atoms mostly along c, with 54% of its kinetic energy on O (20% on O2 and 18% on O3), 23% on Ca and 14% on Li. A mode can be low because its atoms are heavy, so these shares needn't show which atom is held most loosely.", "A separate calculation of its harmonic spectrum, by frozen waves, found no imaginary mode at its own wavevectors."]}, "run_times": {"this_property": ["Drawing of randomly displaced supercells: 3 s on 4 vCPUs (AMD EPYC).", "r²SCAN single point, 58 runs: from 8 s (78 atoms, 2×2×2 k-mesh) to 24 s (130 atoms, 8 k-points) on 16 vCPUs (AMD EPYC), summing to 12 min.", "r²SCAN DFPT permittivity and Born charges with their ground state (26 atoms, 40 k-points, further k-points of its own for the field's response): 11 s on 16 vCPUs (AMD EPYC).", "phono3py and FourPhonon, phonon Boltzmann transport with three-phonon scattering and randomly sampled four-phonon processes, after a fit of force constants to given forces (26 atoms, 275 three-phonon q-points): 5.2 min on 16 vCPUs (AMD EPYC).", "Together these used 4.7 vCPU-hours."]}}